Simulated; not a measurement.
{"formula": "Y2RhIr", "space_group": "P4/mmm", "property": "plasma frequency and Fermi velocity", "method": {"name": "r²SCAN", "program": "The DFT code and BoltzTraP2 26.3.1", "known_error": "In our tests on 28 metals, its plasma frequencies missed the measured ones by 13% in the median and were mostly too high, most of all in the magnets Fe and FeSn, at 1.7 and 2.6 times the measured."}, "notes": ["BoltzTraP2 interpolated the bands from 4200 irreducible k-points. The sums over the Fermi surface are at 300 K, without spin–orbit coupling. The plasma frequency is Drude's, unscreened. All electrons are taken to have one mean free path λ, which isn't calculated. Correlations that make electrons heavier are left out."], "structure": {"cell": {"a": 4.845, "c": 3.395}, "sites": [["Y", "2e", 0, 0.5, 0.5], ["Rh", "1a", 0, 0, 0], ["Ir", "1c", 0.5, 0.5, 0]], "relaxed_in": "r²SCAN", "starting_structure": "a calculated one from the Open Quantum Materials Database"}, "values": {"plasma_frequency_eV": 4.64, "rms_fermi_velocity_1e5_m_per_s": 5.83, "resistivity_times_mean_free_path_1e-16_ohm_m2": 14.7, "lowest_plasma_frequency_eV": 4.45, "highest_plasma_frequency_eV": 4.74, "resistivity_times_mean_free_path_along_best_axis_1e-16_ohm_m2": 13.7, "resistivity_times_mean_free_path_along_worst_axis_1e-16_ohm_m2": 16.9}, "ground_state": {"method": "r²SCAN", "program": "dft", "energy_above_hull_meV_per_atom": 12, "magnetic_order": "none"}, "notes_on_the_results": {"notes": ["The plasma frequency is 4.74 eV in the ab plane and 4.45 along c, with a root mean square of 4.64. On their own k-mesh, these sums have 0.48 states per eV and atom at the Fermi level.", "The resistivity times λ is 13.7 × 10⁻¹⁶ Ω m² in the ab plane and 16.9 along c, with a harmonic mean of 14.7.", "The remaining notes are on the crystal's structure and ground state.", "The crystal lies 12 meV per atom above another structure of this formula, one from the Materials Project in space group Fm-3m."]}, "run_times": {"this_property": ["r²SCAN single point with band energies, 7 runs (4 atoms, 512 k-points): from 11 s (bands at 250 k-points) to 17 s (bands at 320 k-points) on 4 vCPUs, summing to 89 s.", "r²SCAN single point with band energies, 3 runs (4 atoms, 512 k-points): from 8 s to 12 s (both of those: bands at 2,100 k-points) on 16 vCPUs (AMD EPYC), summing to 31 s.", "BoltzTraP2, band interpolation and Boltzmann transport, 4 runs (4 atoms, 6 bands): from 11 s (100 irreducible k-points) to 27 s (1,540 irreducible k-points) on 4 vCPUs, summing to 67 s.", "BoltzTraP2, band interpolation and Boltzmann transport (4 atoms, 6 bands, 4,200 irreducible k-points): 1.8 min on 32 vCPUs (AMD EPYC).", "Together these used 75 vCPU-minutes."]}}